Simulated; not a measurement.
{"formula": "Ca3Al2As4", "space_group": "C2/c", "property": "electric field gradients and quadrupole couplings", "method": {"name": "r²SCAN", "program": "dft", "known_error": "In our tests on 74 crystals, 83 quadrupole couplings of various elements lay typically 10% from the measured ones, and within 25% four times in five, though small ones can be far off."}, "notes": ["The gradients are for atoms at rest. Vzz is the tensor's principal value of largest size. A coupling is the size of eQVzz/h, for the isotope's tabulated quadrupole moment Q (Stone, IAEA, INDC(NDS)-0833, 2021). A site's number counts its element's sites in the structure's order.", "The remaining notes are on the crystal's structure and ground state.", "The gap in r²SCAN is typically 20 to 30% too narrow, by our tests."], "structure": {"cell": {"a": 12.982, "b": 10.108, "c": 6.636, "beta": 90.79}, "sites": [["Ca", "4e", 0, 0.0988, 0.25], ["Ca", "8f", 0.1214, 0.372, 0.9758], ["Al", "8f", 0.2038, 0.1241, 0.5891], ["As", "8f", 0.1115, 0.3294, 0.4763], ["As", "8f", 0.1544, 0.088, 0.9381]], "relaxed_in": "r²SCAN", "starting_structure": "a calculated one from the Materials Project"}, "values": {"sites": {"Ca1": {"Vzz_1e21_V_per_m2": -1.05, "asymmetry": 0.57, "isotope": "43Ca", "quadrupole_coupling_size_MHz": 1.04, "highest_NQR_line_MHz": 0.214}, "Ca2": {"Vzz_1e21_V_per_m2": 2.24, "asymmetry": 0.32, "isotope": "43Ca", "quadrupole_coupling_size_MHz": 2.21, "highest_NQR_line_MHz": 0.468}, "Al": {"Vzz_1e21_V_per_m2": 0.61, "asymmetry": 0.42, "isotope": "27Al", "quadrupole_coupling_size_MHz": 2.15, "highest_NQR_line_MHz": 0.626}, "As1": {"Vzz_1e21_V_per_m2": -5.18, "asymmetry": 0.13, "Vzz_axis": "at 75° to its shortest bond (to Al)", "isotope": "75As", "quadrupole_coupling_size_MHz": 38.9, "highest_NQR_line_MHz": 19.5}, "As2": {"Vzz_1e21_V_per_m2": 7.56, "asymmetry": 0.46, "Vzz_axis": "at 41° to its shortest bond (to Al)", "isotope": "75As", "quadrupole_coupling_size_MHz": 56.9, "highest_NQR_line_MHz": 29.4}}}, "ground_state": {"method": "r²SCAN", "program": "dft", "energy_above_hull_meV_per_atom": 0, "magnetic_order": "none"}, "notes_on_the_results": {"notes": ["By Löwdin's projections, As1's p orbital along the axis of Vzz holds 1.49 electrons, and the two across it 1.33 each on average; As2's p orbital along the axis of Vzz holds 1.24 electrons, and the two across it 1.45 each on average. These counts move charge from anions to cations, so they compare only between sites with like neighbours, and to about 0.03 electron. In our tests such counts followed large changes of a gradient, but not always those of about 10%."]}, "run_times": {"this_property": ["r²SCAN single point with electric field gradients (18 atoms, 90 k-points): 8 s on 16 vCPUs (AMD EPYC).", "r²SCAN single point (18 atoms, 90 k-points): 13 s on 16 vCPUs (AMD EPYC).", "Together these used 5.6 vCPU-minutes."]}}